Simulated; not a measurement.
{"formula": "La4PdC", "space_group": "C2/c", "property": "orbital make-up of the electronic states", "method": {"name": "r²SCAN, with Löwdin's projections of the states", "program": "our DFT code", "known_error": "In our tests on 61 crystals, our DFT code and VASP agreed within 0.05 eV on a centre and 1 point on a share nine times in ten, but another choice of orbitals often changes a share by 10 to 60% of itself, and typically moves a centre by 0.1 eV, or by 0.3 for an early metal's d and 0.7 for a metal's p."}, "notes": ["Our DFT code projects the states on free atoms' orbitals, made orthogonal by Löwdin's method, and our own script averages over energy, so counts and shares are approximate.", "A shell's centre is the mean energy of the middle 80% of its filled states, over all its element's atoms, and its marks are the means around their 10% and 90% points. Its count includes its share of the bonds, so a formally empty shell has one too.", "Energies are from the Fermi level, and states are counted down to −12 eV, or −17 for La 5d and C 2p. A shell may have gaps between its marks, so its centre is a mean and needn't be a level. Weight in a distant band can pull a mark far out, and the centre too.", "Densities of states are of both spins, and are converged to about 5%, except beside narrow peaks and in dips. Those at the Fermi level are averaged over about 0.1 eV, so beside a steep edge they take in its tail.", "The rest of the states lies in shells that aren't named, such as most elements' outer s, or in no orbital, as between the atoms. Most metals' empty p shells aren't projected on, so their neighbours' counts and shares take in part of that weight.", "The d shell of La is wide enough to take in part of the neighbours' states, so its weight in the filled states and at the Fermi level can be too high.", "The f shell of La is empty in the free atom, so its count is mixed in from other states, and its weight in the filled states and at the Fermi level depends much on the projection."], "caution": "The crystal's structure or ground state is in some doubt; see the notes after the results.", "structure": {"cell": {"a": 8.198, "b": 14.821, "c": 6.701, "beta": 121.54}, "sites": [["La", "8f", 0.1582, 0.1975, 0.1697], ["La", "8f", 0.2361, 0.0466, 0.7086], ["Pd", "4e", 0, 0.6101, 0.25], ["C", "4e", 0, 0.0648, 0.25]], "relaxed_in": "r²SCAN", "starting_structure": "a calculated one from the Alexandria database"}, "values": {"filled_shells": {"La 5d": {"electrons_per_atom": 2.1, "centre_eV": -1.59, "lower_mark_eV": null, "upper_mark_eV": -0.2}, "La 4f": {"electrons_per_atom": 0.2, "centre_eV": -1.58, "lower_mark_eV": -4.4, "upper_mark_eV": -0.2}, "Pd 4d": {"electrons_per_atom": 9.2, "centre_eV": -3.51, "lower_mark_eV": -3.7, "upper_mark_eV": -3.1}, "C 2p": {"electrons_per_atom": 3.1, "centre_eV": -2.0, "lower_mark_eV": -2.7, "upper_mark_eV": -1.0}}, "states_at_the_fermi_level_per_eV_per_atom": 0.87, "mean_states_per_eV_per_atom_in_ranges_from_the_fermi_level": {"−1.5 to 0 eV": 0.68, "−0.3 to 0 eV": 0.85, "0 to 0.3 eV": 1.09, "0 to 1.5 eV": 1.14}, "shares_at_the_fermi_level_percent": {"La 5d": 72, "La 4f": 7, "C 2p": 4, "Pd 4d": 2, "the rest": 15}, "states_at_the_fermi_level_per_eV_per_atom_of_its_element": {"La 5d": 0.95, "La 4f": 0.09, "Pd 4d": 0.12, "C 2p": 0.2}}, "ground_state": {"method": "r²SCAN", "program": "our DFT code", "energy_above_hull_meV_per_atom": 91, "magnetic_order": "ferromagnetic", "kind_of_order_is_decided_in_this_method": false}, "notes_on_the_results": {"notes": ["Part of La 5d lies far down, among the s bands, which pull its lower mark down to −4.8 eV, so that isn't given as a value.", "Within 1.5 eV of the Fermi level the density of states, per eV and atom and averaged over about 0.1 eV, is highest (1.43) at the upper end of that range. Within 1.5 eV of the Fermi level it is lowest (0.19) at −1.35 eV.", "The remaining notes are on the crystal's structure and ground state.", "DFT often gives a metal weak moments that the real one lacks, so this one's may not be real."]}, "run_times": {"this_property": ["Our DFT code, r²SCAN single point with density of states (12 atoms, 6×6×6 k-mesh, 11×11×11 k-mesh for the density of states, spin-polarised): 4.4 min on 16 vCPUs (AMD EPYC)."]}}